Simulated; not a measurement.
{"formula": "Ti4Ni2Al5", "space_group": "P2/m", "property": "orbital make-up of the electronic states", "method": {"name": "r²SCAN, with Löwdin's projections of the states", "program": "our DFT code", "known_error": "In our tests on 61 crystals, our DFT code and VASP agreed within 0.05 eV on a centre and 1 point on a share nine times in ten, but another choice of orbitals often changes a share by 10 to 60% of itself, and typically moves a centre by 0.1 eV, or by 0.3 for an early metal's d and 0.7 for a metal's p."}, "notes": ["Our DFT code projects the states on free atoms' orbitals, made orthogonal by Löwdin's method, and our own script averages over energy, so counts and shares are approximate.", "A shell's centre is the mean energy of the middle 80% of its filled states, over all its element's atoms, and its marks are the means around their 10% and 90% points. Its count includes its share of the bonds, so a formally empty shell has one too.", "Energies are from the Fermi level, and states are counted down to −12 eV, or −17 for Ti 3d and Al 3p. A shell may have gaps between its marks, so its centre is a mean and needn't be a level. Weight in a distant band can pull a mark far out, and the centre too.", "Densities of states are of both spins, and are converged to about 5%, except beside narrow peaks and in dips. Those at the Fermi level are averaged over about 0.1 eV, so beside a steep edge they take in its tail.", "The rest of the states lies in shells that aren't named, such as most elements' outer s, or in no orbital, as between the atoms. Most metals' empty p shells aren't projected on, so their neighbours' counts and shares take in part of that weight."], "structure": {"cell": {"a": 6.783, "b": 2.979, "c": 8.366, "beta": 94.41}, "sites": [["Ti", "2m", 0.2772, 0, 0.564], ["Ti", "2m", 0.3145, 0, 0.1412], ["Ni", "2n", 0.424, 0.5, 0.3642], ["Al", "1b", 0, 0.5, 0], ["Al", "2n", 0.0436, 0.5, 0.3283], ["Al", "2n", 0.3381, 0.5, 0.8558]], "relaxed_in": "r²SCAN", "starting_structure": "a calculated one from the Alexandria database"}, "values": {"filled_shells": {"Ti 3d": {"electrons_per_atom": 3.0, "centre_eV": -1.95, "lower_mark_eV": -4.5, "upper_mark_eV": -0.4}, "Ni 3d": {"electrons_per_atom": 8.8, "centre_eV": -2.78, "lower_mark_eV": -3.9, "upper_mark_eV": -1.4}, "Al 3p": {"electrons_per_atom": 2.4, "centre_eV": -3.14, "lower_mark_eV": -6.8, "upper_mark_eV": -0.8}}, "states_at_the_fermi_level_per_eV_per_atom": 0.51, "mean_states_per_eV_per_atom_in_ranges_from_the_fermi_level": {"−1.5 to 0 eV": 0.66, "−0.3 to 0 eV": 0.49, "0 to 0.3 eV": 0.75, "0 to 1.5 eV": 0.91}, "shares_at_the_fermi_level_percent": {"Ti 3d": 62, "Al 3p": 15, "Ni 3d": 15, "the rest": 7}, "states_at_the_fermi_level_per_eV_per_atom_of_its_element": {"Ti 3d": 0.87, "Ni 3d": 0.42, "Al 3p": 0.17}}, "ground_state": {"method": "r²SCAN", "program": "our DFT code", "energy_above_hull_meV_per_atom": 104, "magnetic_order": "none"}, "notes_on_the_results": {"notes": ["Within 1.5 eV of the Fermi level the density of states, per eV and atom and averaged over about 0.1 eV, is highest (1.58) at +1.30 eV. Within 1.5 eV of the Fermi level it is lowest (0.45) at +0.55 eV."]}, "run_times": {"this_property": ["Our DFT code, r²SCAN single point with density of states (11 atoms, 360 k-points, 1,760-point k-mesh for the density of states): 28 s on 16 vCPUs (AMD EPYC)."]}}